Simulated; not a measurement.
{"formula": "VSb3(PO4)6", "space_group": "R3", "property": "Bader charges", "method": {"name": "r²SCAN+U (U = 1 eV on V), with Bader's analysis of the density", "program": "our DFT code", "known_error": "In our tests on over 100 crystals, our DFT code's and VASP's mean charges of an element differed by 0.01 e in the median, and by about 0.3 e at most, in perchlorates, where our DFT code's match a calculation with all the electrons."}, "notes": ["Sites are numbered by element in the order of the structure's list, and are given only where an element's atoms differ by 0.05 e or more.", "A Bader charge is not an oxidation state: in a salt it's usually smaller, and in an alloy it also counts how the atoms share the space.", "Our own script averages the atoms' charges, and gives any maximum of the density on a bond between two like atoms of a non-metal or metalloid to those atoms.", "The values leave out spin–orbit coupling.", "The remaining notes are on the crystal's structure and ground state.", "In our tests on oxides, the gap in r²SCAN with a U missed measured ones by 0.5 eV on average, and was about as often too wide as too narrow.", "r²SCAN+U can choose the wrong magnetic order, or give one to a crystal that really has none."], "caution": "The crystal's structure or ground state is in some doubt; see the notes after the results.", "values": {"mean_charges_e": {"V": 2.11, "Sb": 3.31, "P": 3.91, "O": -1.48}, "charges_of_unlike_sites_e": {"O1": -1.46, "O2": -1.5, "O3": -1.51, "O4": -1.45, "O5": -1.48, "O6": -1.5, "O7": -1.47, "O8": -1.46}, "mean_basin_volumes_Å3": {"V": 7.8, "Sb": 8.4, "P": 2.7, "O": 15.8}}, "structure": {"cell": {"a": 8.324, "c": 22.268}, "sites": [["V", "3a", 0, 0, 0.0041], ["Sb", "3a", 0, 0, 0.2146], ["Sb", "3a", 0, 0, 0.5002], ["Sb", "3a", 0, 0, 0.7094], ["P", "9b", 0.0026, 0.2859, 0.106], ["P", "9b", -0.0022, 0.713, 0.6087], ["O", "9b", 0.0808, 0.219, 0.7601], ["O", "9b", -0.0071, 0.8013, 0.5483], ["O", "9b", 0.081, 0.22, 0.058], ["O", "9b", -0.0236, 0.806, 0.2692], ["O", "9b", 0.1444, 0.4598, 0.8338], ["O", "9b", 0.1899, 0.7536, 0.6224], ["O", "9b", 0.1996, 0.7539, 0.3251], ["O", "9b", 0.1299, 0.497, 0.1152]], "relaxed_in": "r²SCAN+U (U = 1 eV on V)", "starting_structure": "a calculated one from the Materials Project"}, "ground_state": {"method": "r²SCAN+U", "program": "our DFT code", "energy_above_hull_meV_per_atom": 0, "magnetic_order": "ferromagnetic", "kind_of_order_is_decided_in_this_method": false}, "notes_on_the_results": {"notes": ["The basins leave out 4% of the cell, where the density is under 0.001 electrons per bohr³.", "The remaining notes are on the crystal's structure and ground state.", "The crystal's relaxation moved far from the starting structure.", "The magnetic order is undecided, since the lowest states are too close to rank with confidence. The spins lie 8.3 Å or more apart and hardly couple, so they would be paramagnetic at all but the lowest temperatures."]}, "run_times": {"this_property": ["Our DFT code, r²SCAN+U single point with Bader charges (34 atoms, 108 k-points, spin-polarised): 65 s on 16 vCPUs (AMD EPYC)."]}}